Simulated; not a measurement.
{"formula": "MgMnGaO4", "space_group": "P4_122", "property": "band gap and magnetic moments under pressure", "method": {"name": "r²SCAN+U (U = 1.7 eV on Mn), from cells of slightly less and more volume with the shape and atoms relaxed, at 0 K", "program": "dft", "known_error": "In our tests of r²SCAN on nine mostly stiff crystals without moments, the gap's dE/d ln V was on average 1.0 eV from the measured one and its dE/dP 7 meV per GPa, though a soft crystal's error per GPa can be many times that, and those tests say nothing of a magnet's slopes."}, "notes": ["The remaining notes are on the crystal's structure and ground state.", "In our tests on oxides, the gap in r²SCAN with a U missed measured ones by 0.5 eV on average, and was about as often too wide as too narrow.", "r²SCAN+U can choose the wrong magnetic order, or give one to a crystal that really has none."], "caution": "Some of these results are doubtful; see the notes after them.", "values": {"gap_slope_with_pressure_meV_per_GPa": -4.0, "gap_slope_with_log_volume_eV": 0.71, "least_direct_gap_slope_with_log_volume_eV": 0.56, "log_moment_slope_with_log_volume": 0.22, "hydrostatic_bulk_modulus_GPa": 178}, "structure": {"cell": {"a": 5.77, "c": 8.703}, "sites": [["Mg", "4a", 0, 0.2451, 0], ["Mn", "4b", 0.5, 0.2436, 0], ["Ga", "4c", 0.2568, 0.2568, 0.375], ["O", "8d", 0.0077, 0.2583, 0.752], ["O", "8d", 0.2587, 0.4802, 0.0008]], "relaxed_in": "r²SCAN+U (U = 1.7 eV on Mn)", "starting_structure": "a calculated one from the Open Quantum Materials Database"}, "ground_state": {"method": "r²SCAN+U", "program": "dft", "energy_above_hull_meV_per_atom": 10, "band_gap_eV": 1.47, "magnetic_order": "antiferromagnetic"}, "notes_on_the_results": {"notes": ["With 2% less and more volume (steps of 0.02 in ln V), and the shape and atoms relaxed, in the same magnetic order, the pressure changes by +3.72 and −3.38 GPa, which is a bulk modulus of 178 GPa. Each 1% of volume changes a by 0.27% and c by 0.45%.", "The r²SCAN+U gap changes by −14 meV when squeezed and by +15 meV when stretched, so dE/d ln V is 0.71 eV and dE/dP is −4.0 meV per GPa.", "The least direct gap changes by −11 meV when squeezed and by +12 meV when stretched, so its dE/d ln V is 0.56 eV and its dE/dP is −3.1 meV per GPa.", "The integral of the spin density's size, which is 0.60 μB per atom, changes by −0.44% when squeezed and by +0.45% when stretched, so d ln m/d ln V is 0.22.", "A slope of under 1 eV in the volume is within the method's error, so even its sign is unsure.", "The remaining notes are on the crystal's structure and ground state.", "In rougher runs, whose k-points may differ, another magnetic order lies only 1.9 meV per Mn above the one that is given, and has a gap in r²SCAN+U that is about 0.5 eV narrower."]}, "run_times": {"this_property": ["r²SCAN+U relaxation in a fixed cell, 6 runs (56 atoms, 96 k-points, spin-polarised): from 87 s (2 steps) to 2.5 min (5 steps) on 16 vCPUs (AMD EPYC), summing to 12 min.", "r²SCAN+U single point with band energies, 3 runs (56 atoms, 96 k-points, bands at 35 k-points, spin-polarised): 94 s to 1.7 min each on 16 vCPUs (AMD EPYC), summing to 4.9 min.", "Together these used 4.5 vCPU-hours."]}}